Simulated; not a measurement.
{"formula": "CaGeSiO5", "space_group": "C2/c", "property": "point defect", "of": {"defect": "N on O's site", "site": ["O", "8f", 0.1887, 0.433, 0.9148]}, "method": {"name": "HSE06 supercell at one k-point, with the atoms held where r²SCAN left them after a search in PBEsol, and corrected for its size", "program": "VASP 6.6.1, with our DFT code for the band gap and the permittivities, and pydefect 0.10.1 for the correction"}, "notes": ["Only the nearest neighbours are listed, so longer bonds may be left out.", "The remaining notes are on the crystal's structure and ground state.", "The gap in r²SCAN is typically 20 to 30% too narrow, by our tests."], "caution": "Some of these results are doubtful; see the notes after them.", "structure": {"cell": {"a": 6.483, "b": 8.606, "c": 6.767, "beta": 113.52}, "sites": [["Ca", "4e", 0, 0.3326, 0.25], ["Ge", "4a", 0, 0, 0], ["Si", "4e", 0, 0.6843, 0.25], ["O", "4e", 0, 0.0714, 0.25], ["O", "8f", 0.1014, 0.2063, 0.6121], ["O", "8f", 0.1887, 0.433, 0.9148]], "relaxed_in": "r²SCAN", "starting_structure": "a calculated one from the Open Quantum Materials Database"}, "values": {"host_band_gap_eV": 5.72, "stable_charges": null, "transition_levels": [{"charges": "+3/0", "above_valence_band_eV": null, "below_conduction_band_eV": null}, {"charges": "0/-1", "above_valence_band_eV": 2.33, "below_conduction_band_eV": 3.39}]}, "ground_state": {"method": "r²SCAN", "program": "our DFT code", "energy_above_hull_meV_per_atom": 0, "magnetic_order": "none"}, "notes_on_the_results": {"notes": ["Charges from +3 to −1 were calculated, in a supercell of 80 atoms whose images lie 9.6 Å apart. There, at one mean-value k-point, away from Γ, VASP relaxed 17 defect structures with PBEsol, and then, with r²SCAN, the best at each charge that the defect held. A relaxation stops, often at its first step in the second functional, once it is predicted to gain under 4 meV more in the first or 8 meV in the second, and that gain is counted. One that runs out of steps may have up to 50 meV left. The size correction (after Kumagai and Oba) uses a static permittivity of 9.5 to 11.9 by axis. Of three sites it is on the one that is lowest at a charge of −1, by 0.01 and 0.45 eV in PBEsol. Its other charges were started only there, and on another site its levels may differ.", "VASP then ran HSE06 on five of the defect's structures and on the perfect cell, with the atoms held. Those are the states that were stable in r²SCAN or might become so, and the hybrid hasn't tested any other charge. The valence-band top is the perfect cell's highest level, moved by r²SCAN's step from its k-point to the true top, and the gap of 5.7 eV is HSE06's by our DFT code.", "The study in r²SCAN has these doubts. The closed shell at a charge of +1 came out unstable beside a stable open one, from whose structure it wasn't started. So a lower form or spin of it may have been missed, and its energy and levels aren't settled. The hybrid ran only on its structures, so a level beside a charge of +1 isn't settled here either.", "As the Fermi level rises through the gap, the defect's charge seems to go from +3 to 0, then −1. (+3/0) isn't settled, and came out 1.50 eV above the valence-band top and 4.23 eV below the conduction-band bottom. It takes more than one electron at once (negative U), and there the charge +2 lies 0.10 eV higher and +1 lies 0.09 eV higher. (0/−1) lies 2.33 eV above the valence-band top and 3.39 eV below the conduction-band bottom.", "Counting from the valence-band top, the study from r²SCAN's energies, in the same gap, has (+3/0) at 1.34 eV; (0/−1) at 2.38 eV. Not all of that study's levels are settled.", "At a charge of −1, it has 1 Si at 1.66 Å, 1 Ge at 1.85 Å and 1 Ca at 2.40 Å, where O had 1 Si at 1.63 Å, 1 Ge at 1.95 Å and 1 Ca at 2.39 Å. At a charge of 0, with one unpaired electron and 80% of the atoms' spin on one N, it has 1 Si at 1.71 Å, 1 Ge at 1.92 Å and 1 Ca at 2.41 Å, where O had 1 Si at 1.63 Å, 1 Ge at 1.95 Å and 1 Ca at 2.39 Å. At a charge of +3, it has 1 O at 1.24 Å and 1 Ca at 2.44 Å, where O had 1 Si at 1.63 Å, 1 Ge at 1.95 Å and 1 Ca at 2.39 Å (of which 1 Ge is now 2.98 Å away and 1 Si is now 1.90 Å away), and lies 0.8 Å off the site, and one Si atom has moved 1.3 Å off its site.", "At a charge of +3, HSE06 leaves a force of 0.7 eV/Å, net of any in the perfect cell, on an atom, so that state might gain up to some tenths of an eV by relaxing.", "HSE06 often makes so wide a gap too narrow, by a few tenths of an eV or, in the widest, by over 2 eV, so levels may lie further from one edge or both than is given, and one just inside the true gap may be missed."], "on_the_method": {"known_error": "Only two deep acceptors' levels were checked, which were 0.06 and 0.13 eV deeper than measured."}}, "run_times": {"this_property": ["Our DFT code, r²SCAN single point (16 atoms, 63 k-points): 8 s on 4 vCPUs (AMD EPYC).", "Our DFT code, HSE06 single point with band energies (16 atoms, 30 k-points, bands at 1 k-point): 46 s on 16 vCPUs (AMD EPYC).", "Our DFT code, r²SCAN single point with band energies (16 atoms, 135 k-points, bands at 4 k-points): 15 s on 4 vCPUs (AMD EPYC).", "Our DFT code, r²SCAN DFPT Γ-point phonons, permittivity and Born charges with their ground state (16 atoms, 63 k-points, further k-points of its own for the field's response): 18 s on 16 vCPUs (AMD EPYC).", "pydefect, finite-size charge corrections, 22 runs: 2 to 3 s each on 4 vCPUs, summing to 52 s.", "Its runs, timed or not, include those on the perfect crystal, and the semilocal search for the defect's structures."]}}